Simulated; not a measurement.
{"formula": "BaPdCu5P2", "space_group": "P4/mmm", "property": "Bader charges", "method": {"name": "r²SCAN, with Bader's analysis of the density", "program": "our DFT code", "known_error": "In our tests on over 100 crystals, our DFT code's and VASP's mean charges of an element differed by 0.01 e in the median, and by about 0.3 e at most, in perchlorates, where our DFT code's match a calculation with all the electrons."}, "notes": ["A Bader charge is not an oxidation state: in a salt it's usually smaller, and in an alloy it also counts how the atoms share the space.", "Our own script averages the atoms' charges, and gives any maximum of the density on a bond between two like atoms of a non-metal or metalloid to those atoms.", "Electrons between the atoms, as in an electride, count as an atom's unless the density has a maximum there."], "values": {"mean_charges_e": {"Ba": 1.35, "Pd": -0.46, "Cu": 0.19, "P": -0.91}, "mean_basin_volumes_Å3": {"Ba": 26.2, "Pd": 17.4, "Cu": 12.4, "P": 21.9}}, "structure": {"cell": {"a": 4.165, "c": 8.604}, "sites": [["Ba", "1a", 0, 0, 0], ["Pd", "1b", 0, 0, 0.5], ["Cu", "1d", 0.5, 0.5, 0.5], ["Cu", "4i", 0, 0.5, 0.3229], ["P", "2h", 0.5, 0.5, 0.215]], "relaxed_in": "r²SCAN", "starting_structure": "a calculated one, made by putting other elements into a structure from the Materials Project or the Crystallography Open Database and relaxing it with the learned potential PET-OMat"}, "ground_state": {"method": "r²SCAN", "program": "our DFT code", "energy_above_hull_meV_per_atom": 37, "magnetic_order": "none"}, "run_times": {"this_property": ["Our DFT code, r²SCAN single point with Bader charges (9 atoms, 576 k-points): 29 s on 4 vCPUs (Intel Xeon)."]}}